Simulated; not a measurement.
{"formula": "CsAg2CrCl8", "space_group": "P-1", "property": "electric field gradients and quadrupole couplings", "method": {"name": "r²SCAN+U+rVV10 (U = 1 eV on Cr)", "program": "dft", "known_error": "In our tests on 74 crystals, none a known magnet or with a U, 83 quadrupole couplings lay typically 10% from the measured ones, but small ones can be far off, and in four salts with nearly degenerate d orbitals Fe's Mössbauer splittings were mostly 1.6 to 3 times too large."}, "notes": ["The gradients are for atoms at rest. Vzz is the tensor's principal value of largest size. A coupling is the size of eQVzz/h, for the isotope's tabulated quadrupole moment Q (Stone, IAEA, INDC(NDS)-0833, 2021). A site's number counts its element's sites in the structure's order.", "The gradients are those of the magnetic state, whose order, uneven filling of the orbitals or slight distortion can give a site a gradient or an asymmetry that the structure's symmetry forbids. Where it makes a site's atoms differ, the largest is given. An NQR line leaves out the hyperfine field of that order, which would split it.", "The remaining notes are on the crystal's structure and ground state.", "r²SCAN+U+rVV10 can choose the wrong magnetic order, or give one to a crystal that really has none."], "caution": "The crystal's structure or ground state is in some doubt; see the notes after the results.", "values": {"sites": {"Cs": {"Vzz_1e21_V_per_m2": 6.64, "asymmetry": 0.31, "isotope": "133Cs", "quadrupole_coupling_size_MHz": 0.551, "highest_NQR_line_MHz": 0.117}, "Ag": {"Vzz_1e21_V_per_m2": -5.25, "asymmetry": 0.22}, "Cr": {"Vzz_1e21_V_per_m2": -1.82, "asymmetry": 0.35, "isotope": "53Cr", "quadrupole_coupling_size_MHz": 6.6, "highest_NQR_line_MHz": 3.37}, "Cl1": {"Vzz_1e21_V_per_m2": 11.4, "asymmetry": 0.38, "Vzz_axis": "towards a neighbouring Cr", "isotope": "35Cl", "quadrupole_coupling_size_MHz": 22.4, "highest_NQR_line_MHz": 11.5}, "Cl2": {"Vzz_1e21_V_per_m2": -15.2, "asymmetry": 0.37, "Vzz_axis": "at 90° to its shortest bond (to Cr)", "isotope": "35Cl", "quadrupole_coupling_size_MHz": 30.0, "highest_NQR_line_MHz": 15.3}, "Cl3": {"Vzz_1e21_V_per_m2": -14.4, "asymmetry": 0.39, "Vzz_axis": "at 90° to its shortest bond (to Cr)", "isotope": "35Cl", "quadrupole_coupling_size_MHz": 28.4, "highest_NQR_line_MHz": 14.6}, "Cl4": {"Vzz_1e21_V_per_m2": -13.8, "asymmetry": 0.06, "Vzz_axis": "at 89° to its shortest bond (to Ag)", "isotope": "35Cl", "quadrupole_coupling_size_MHz": 27.3, "highest_NQR_line_MHz": 13.7}}}, "structure": {"cell": {"a": 6.281, "b": 6.529, "c": 8.117, "alpha": 75.84, "beta": 83.5, "gamma": 90.8}, "sites": [["Cs", "1a", 0, 0, 0], ["Ag", "2i", 0.4203, 0.496, 0.2179], ["Cr", "1g", 0, 0.5, 0.5], ["Cl", "2i", 0.1111, 0.5207, 0.7632], ["Cl", "2i", 0.25, 0.2386, 0.4766], ["Cl", "2i", 0.2678, 0.7612, 0.3583], ["Cl", "2i", 0.4912, 0.2297, 0.0541]], "relaxed_in": "r²SCAN+U+rVV10 (U = 1 eV on Cr)", "starting_structure": "a calculated one from the Alexandria database"}, "ground_state": {"method": "r²SCAN+U+rVV10", "program": "dft", "energy_above_hull_meV_per_atom": 58, "magnetic_order": "antiferromagnetic"}, "notes_on_the_results": {"notes": ["By Löwdin's projections, Cl2's p orbital along the axis of Vzz holds 1.96 electrons, and the two across it 1.73 each on average; Cl3's p orbital along the axis of Vzz holds 1.93 electrons, and the two across it 1.73 each on average; Cl4's p orbital along the axis of Vzz holds 1.92 electrons, and the two across it 1.74 each on average. These counts move charge from anions to cations, so they compare only between sites with like neighbours, and to about 0.03 electron. In our tests such counts followed large changes of a gradient, but not always those of about 10%.", "The remaining notes are on the crystal's structure and ground state.", "The electrons with a U may settle in several states, and this is the lowest that a search found in this cell.", "The crystal has moments on Ag, which has no U, and in our tests on such compounds the gap in r²SCAN+U+rVV10 was typically a third of HSE06's."]}, "run_times": {"this_property": ["r²SCAN+U+rVV10 single point with electric field gradients (24 atoms, 64 k-points, spin-polarised): 46 s on 16 vCPUs (AMD EPYC).", "r²SCAN+U+rVV10 single point (24 atoms, 64 k-points, spin-polarised): 53 s on 16 vCPUs (AMD EPYC).", "Together these used 26 vCPU-minutes."]}}